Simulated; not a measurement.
{"formula": "Mn2Rh3Ir2", "space_group": "C2/m", "property": "Bader charges", "method": {"name": "r²SCAN, with Bader's analysis of the density", "program": "our DFT code", "known_error": "In our tests on over 100 crystals, our DFT code's and VASP's mean charges of an element differed by 0.01 e in the median, and by about 0.3 e at most, in perchlorates, where our DFT code's match a calculation with all the electrons."}, "notes": ["A Bader charge is not an oxidation state: in a salt it's usually smaller, and in an alloy it also counts how the atoms share the space.", "Our own script averages the atoms' charges, and gives any maximum of the density on a bond between two like atoms of a non-metal or metalloid to those atoms.", "Electrons between the atoms, as in an electride, count as an atom's unless the density has a maximum there.", "The values leave out spin–orbit coupling.", "The remaining notes are on the crystal's structure and ground state.", "r²SCAN can give a metal moments that are too large, or that the real one lacks, and can choose the wrong order."], "values": {"mean_charges_e": {"Mn": 0.9, "Rh": -0.24, "Ir": -0.53}, "mean_basin_volumes_Å3": {"Mn": 9.7, "Rh": 14.6, "Ir": 16.7}}, "structure": {"cell": {"a": 8.542, "b": 3.77, "c": 6.061, "beta": 98.11}, "sites": [["Mn", "4i", 0.4303, 0, 0.2814], ["Rh", "2a", 0, 0, 0], ["Rh", "4i", 0.2858, 0, 0.8556], ["Ir", "4i", 0.1392, 0, 0.4302]], "relaxed_in": "r²SCAN", "starting_structure": "a calculated one from the Alexandria database"}, "ground_state": {"method": "r²SCAN", "program": "our DFT code", "energy_above_hull_meV_per_atom": 40, "magnetic_order": "antiferromagnetic"}, "run_times": {"this_property": ["Our DFT code, r²SCAN single point with Bader charges (14 atoms, 450 k-points, spin-polarised): 88 s on 16 vCPUs (Intel Xeon)."]}}